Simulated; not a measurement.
{"formula": "Sb17S27", "space_group": "P1", "property": "Mössbauer parameters", "of": {"nucleus": "121Sb"}, "method": {"name": "r²SCAN+rVV10", "program": "dft", "known_error": "In our tests its isomer shifts missed 16 measured ones by 0.5 mm/s on average, and its quadrupole couplings missed 83 measured ones of various elements, three of them Sb's, by 10% in the median."}, "notes": ["The parameters are for atoms at rest. Velocities are for the γ ray of 37.13 keV. The coupling is eQVzz, for the ground level's tabulated quadrupole moment Q of −543 mb (Stone, IAEA, INDC(NDS)-0833, 2021). A site's number counts its element's sites in the structure's order.", "The hyperfine field rests on the calculated magnetic order, leaves out its orbital and dipolar parts, and isn't given as a value. At Sb in Pd₂MnSb it was 15% too large (Phys. Rev. C 13, OSTI 7362589).", "The isomer shift is against InSb, from the density at the nucleus by a straight line that is fitted to the measured shifts of 16 sites. In our tests that line put InSb itself at +0.47 mm/s, and not at zero. How well it ranks similar crystals hasn't been tested.", "Spin–orbit coupling is left out, which can move the gradients at and beside Sb. In our tests it moved some heavy elements' by next to nothing, and Bi's in Bi₂Se₃ by over half.", "The gradients are those of the magnetic state, whose order, uneven filling of the orbitals or slight distortion can give a site a gradient or an asymmetry that the structure's symmetry forbids.", "Where the asymmetry is near 1, the signs and Vzz's axis say little."], "caution": "Some of these results are doubtful; see the notes after them.", "values": {"sites": {"Sb1": {"isomer_shift_mm_per_s": -5.91, "quadrupole_coupling_mm_per_s": 8.71, "Vzz_1e21_V_per_m2": -19.9, "asymmetry": 0.11, "Vzz_axis": "towards a neighbouring S", "contact_hyperfine_field_T": null}, "Sb2": {"isomer_shift_mm_per_s": -4.94, "quadrupole_coupling_mm_per_s": 9.29, "Vzz_1e21_V_per_m2": -21.2, "asymmetry": 0.89, "Vzz_axis": "at 36° to its shortest bond (to S)", "contact_hyperfine_field_T": null}, "Sb3": {"isomer_shift_mm_per_s": -6.19, "quadrupole_coupling_mm_per_s": -2.33, "Vzz_1e21_V_per_m2": 5.31, "asymmetry": 0.5, "Vzz_axis": "at 74° to its shortest bond (to S)", "contact_hyperfine_field_T": null}, "Sb4": {"isomer_shift_mm_per_s": -6.12, "quadrupole_coupling_mm_per_s": -1.97, "Vzz_1e21_V_per_m2": 4.5, "asymmetry": 0.52, "Vzz_axis": "towards a neighbouring S", "contact_hyperfine_field_T": null}, "Sb5": {"isomer_shift_mm_per_s": -5.86, "quadrupole_coupling_mm_per_s": 8.57, "Vzz_1e21_V_per_m2": -19.6, "asymmetry": 0.62, "Vzz_axis": "at 38° to its shortest bond (to S)", "contact_hyperfine_field_T": null}, "Sb6": {"isomer_shift_mm_per_s": -5.74, "quadrupole_coupling_mm_per_s": 10.42, "Vzz_1e21_V_per_m2": -23.8, "asymmetry": 0.1, "Vzz_axis": "towards a neighbouring S", "contact_hyperfine_field_T": null}, "Sb7": {"isomer_shift_mm_per_s": -5.7, "quadrupole_coupling_mm_per_s": 11.37, "Vzz_1e21_V_per_m2": -25.9, "asymmetry": 0.09, "Vzz_axis": "at 13° to its shortest bond (to S)", "contact_hyperfine_field_T": null}, "Sb8": {"isomer_shift_mm_per_s": -5.64, "quadrupole_coupling_mm_per_s": 6.92, "Vzz_1e21_V_per_m2": -15.8, "asymmetry": 0.29, "Vzz_axis": "at 24° to its shortest bond (to S)", "contact_hyperfine_field_T": null}, "Sb9": {"isomer_shift_mm_per_s": -6.34, "quadrupole_coupling_mm_per_s": -2.21, "Vzz_1e21_V_per_m2": 5.04, "asymmetry": 0.4, "Vzz_axis": "towards a neighbouring S", "contact_hyperfine_field_T": null}, "Sb10": {"isomer_shift_mm_per_s": -5.37, "quadrupole_coupling_mm_per_s": 10.11, "Vzz_1e21_V_per_m2": -23.1, "asymmetry": 0.3, "Vzz_axis": "at 28° to its shortest bond (to S)", "contact_hyperfine_field_T": null}, "Sb11": {"isomer_shift_mm_per_s": -5.54, "quadrupole_coupling_mm_per_s": 9.19, "Vzz_1e21_V_per_m2": -21.0, "asymmetry": 0.04, "Vzz_axis": "towards a neighbouring S", "contact_hyperfine_field_T": null}, "Sb12": {"isomer_shift_mm_per_s": -4.93, "quadrupole_coupling_mm_per_s": 10.22, "Vzz_1e21_V_per_m2": -23.3, "asymmetry": 0.93, "Vzz_axis": "at 28° to its shortest bond (to S)", "contact_hyperfine_field_T": null}, "Sb13": {"isomer_shift_mm_per_s": -6.07, "quadrupole_coupling_mm_per_s": 9.49, "Vzz_1e21_V_per_m2": -21.7, "asymmetry": 0.09, "Vzz_axis": "towards a neighbouring S", "contact_hyperfine_field_T": null}, "Sb14": {"isomer_shift_mm_per_s": -5.64, "quadrupole_coupling_mm_per_s": 6.41, "Vzz_1e21_V_per_m2": -14.6, "asymmetry": 0.22, "Vzz_axis": "at 22° to its shortest bond (to S)", "contact_hyperfine_field_T": null}, "Sb15": {"isomer_shift_mm_per_s": -6.64, "quadrupole_coupling_mm_per_s": -0.86, "Vzz_1e21_V_per_m2": 1.96, "asymmetry": 0.77, "Vzz_axis": "at 66° to its shortest bond (to S)", "contact_hyperfine_field_T": null}, "Sb16": {"isomer_shift_mm_per_s": -5.84, "quadrupole_coupling_mm_per_s": 9.82, "Vzz_1e21_V_per_m2": -22.4, "asymmetry": 0.15, "Vzz_axis": "at 13° to its shortest bond (to S)", "contact_hyperfine_field_T": null}, "Sb17": {"isomer_shift_mm_per_s": -2.74, "quadrupole_coupling_mm_per_s": 5.62, "Vzz_1e21_V_per_m2": 12.8, "asymmetry": 0.99, "contact_hyperfine_field_T": null}}, "mean_isomer_shift_mm_per_s": -5.6}, "structure": {"cell": {"a": 8.629, "b": 8.636, "c": 15.226, "alpha": 104.27, "beta": 95.2, "gamma": 94.74}, "sites": [["Sb", "1a", 0, 0, 0], ["Sb", "1a", 0.0096, 0.6201, 0.4047], ["Sb", "1a", 0.0763, 0.2919, 0.5464], ["Sb", "1a", 0.1716, 0.9536, 0.6766], ["Sb", "1a", 0.2365, 0.2114, 0.2301], ["Sb", "1a", 0.2663, 0.6209, 0.8121], ["Sb", "1a", 0.3357, 0.3322, 0.0048], ["Sb", "1a", 0.4091, 0.6194, 0.5349], ["Sb", "1a", 0.5022, 0.2816, 0.6776], ["Sb", "1a", 0.5683, 0.5623, 0.2189], ["Sb", "1a", 0.5951, 0.9447, 0.8098], ["Sb", "1a", 0.6506, 0.2718, 0.4067], ["Sb", "1a", 0.664, 0.6637, -0.003], ["Sb", "1a", 0.7418, 0.9576, 0.5362], ["Sb", "1a", 0.8389, 0.6225, 0.682], ["Sb", "1a", 0.9236, 0.286, 0.8184], ["Sb", "1a", 0.9351, 0.8786, 0.2149], ["S", "1a", 0.0023, 0.3121, 0.9781], ["S", "1a", 0.0306, 0.9816, 0.5019], ["S", "1a", 0.1157, 0.6285, 0.6142], ["S", "1a", 0.215, 0.9501, 0.2759], ["S", "1a", 0.2216, 0.2713, 0.7347], ["S", "1a", 0.2909, 0.6218, 0.3826], ["S", "1a", 0.2834, 0.5013, 0.151], ["S", "1a", 0.2966, 0.9325, 0.8368], ["S", "1a", 0.2979, 0.0777, 0.0742], ["S", "1a", 0.3439, 0.6445, 0.9712], ["S", "1a", 0.3623, 0.3075, 0.5004], ["S", "1a", 0.4437, 0.9696, 0.6124], ["S", "1a", 0.5522, 0.6088, 0.7416], ["S", "1a", 0.5623, 0.2439, 0.2486], ["S", "1a", 0.615, 0.8167, 0.15], ["S", "1a", 0.6424, 0.977, 0.3828], ["S", "1a", 0.6255, 0.2627, 0.8389], ["S", "1a", 0.6356, 0.4043, 0.0719], ["S", "1a", 0.6708, 0.9686, 0.9702], ["S", "1a", 0.6901, 0.6429, 0.4883], ["S", "1a", 0.79, 0.2952, 0.6149], ["S", "1a", 0.8894, 0.942, 0.7405], ["S", "1a", 0.9241, 0.5871, 0.2445], ["S", "1a", 0.9327, 0.1407, 0.1519], ["S", "1a", 0.9562, 0.3105, 0.3868], ["S", "1a", 0.9585, 0.6019, 0.838], ["S", "1a", 0.9763, 0.7342, 0.062]], "relaxed_in": "r²SCAN+rVV10", "starting_structure": "a calculated one from the Materials Project"}, "ground_state": {"method": "r²SCAN+rVV10", "program": "dft", "energy_above_hull_meV_per_atom": 71, "magnetic_order": "ferromagnetic", "kind_of_order_is_decided_in_this_method": false}, "notes_on_the_results": {"notes": ["At Sb1 the calculation gives a contact hyperfine field of −0.1 T, counted as positive along the crystal's net spin moment.", "At Sb2 the calculation gives a contact hyperfine field of +2.6 T, counted as positive along the crystal's net spin moment.", "At Sb3 the calculation gives a contact hyperfine field of −0.5 T, counted as positive along the crystal's net spin moment.", "At Sb4 the calculation gives a contact hyperfine field of −1.3 T, counted as positive along the crystal's net spin moment.", "At Sb5 the calculation gives a contact hyperfine field of +6.0 T, counted as positive along the crystal's net spin moment.", "At Sb6 the calculation gives a contact hyperfine field of −0.5 T, counted as positive along the crystal's net spin moment.", "At Sb7 the calculation gives a contact hyperfine field of −1.0 T, counted as positive along the crystal's net spin moment.", "At Sb8 the calculation gives a contact hyperfine field of +1.5 T, counted as positive along the crystal's net spin moment.", "At Sb9 the calculation gives a contact hyperfine field of +2.5 T, counted as positive along the crystal's net spin moment.", "At Sb10 the calculation gives a contact hyperfine field of +6.5 T, counted as positive along the crystal's net spin moment.", "At Sb11 the calculation gives a contact hyperfine field of +1.7 T, counted as positive along the crystal's net spin moment.", "At Sb12 the calculation gives a contact hyperfine field of +1.0 T, counted as positive along the crystal's net spin moment.", "At Sb13 the calculation gives a contact hyperfine field of +1.5 T, counted as positive along the crystal's net spin moment.", "At Sb14 the calculation gives a contact hyperfine field of +1.2 T, counted as positive along the crystal's net spin moment.", "At Sb15 the calculation gives a contact hyperfine field of −0.9 T, counted as positive along the crystal's net spin moment.", "At Sb16 the calculation gives a contact hyperfine field of −2.7 T, counted as positive along the crystal's net spin moment.", "At Sb17 the asymmetry is so near 1 that the quadrupole coupling and Vzz have no sign.", "At Sb17 the calculation gives a contact hyperfine field of +239.4 T, counted as positive along the crystal's net spin moment.", "By Löwdin's projections, Sb12's valence shell holds 1.81 s and 2.43 p electrons, of which the p orbital along the axis of Vzz holds 0.90 electrons, and the two across it 0.76 each on average; Sb6's valence shell holds 1.83 s and 2.41 p electrons, of which the p orbital along the axis of Vzz holds 0.87 electrons, and the two across it 0.77 each on average; Sb7's valence shell holds 1.86 s and 2.40 p electrons, of which the p orbital along the axis of Vzz holds 0.92 electrons, and the two across it 0.74 each on average. These counts move charge from anions to cations, so they compare only between sites with like neighbours, and to about 0.03 electron. In our tests an imbalance of under 0.2 electron followed the gradient poorly. In a few test crystals an s electron was worth about −19 mm/s of shift, and a p electron +1.", "The remaining notes are on the crystal's structure and ground state.", "The magnetic order is undecided, since a rougher run with opposed spins, which are slight within the atomic spheres, ended near or below parallel spins and wasn't followed up. DFT often gives a metal weak moments that the real one lacks, so this one's may not be real."]}, "run_times": {"this_property": ["r²SCAN+rVV10 single point with electric field gradients, 2 runs (44 atoms, spin-polarised): 8.1 min (60 k-points) and 22 min (108 k-points) on 16 vCPUs (AMD EPYC).", "r²SCAN+rVV10 single point (44 atoms, 90 k-points, spin-polarised): 17 min on 16 vCPUs (AMD EPYC).", "Together these used 13 vCPU-hours."]}}